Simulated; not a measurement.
{"formula": "Na2Ba2UO2S4", "space_group": "P-1", "property": "point defect", "of": {"defect": "Na vacancy"}, "method": {"name": "r²SCAN supercell at one k-point, searched from several starting structures in PBEsol, corrected for its size, and set against HSE06's band edges", "program": "VASP 6.6.1, with our DFT code for the band edges and the permittivity, and pydefect 0.10.1 for the correction", "known_error": "This sort of defect wasn't checked systematically, but donors' levels deeper than 0.1 eV were 0.4 eV from measured ones on average, and anion vacancies' 0.6 eV, and localised holes were up to 0.8 eV too deep; formation energies were 0.5 eV off for Schottky and Frenkel pairs, nearly all in halides, and a like calculation of neutral oxygen vacancies was 0.8 eV off."}, "notes": ["Charges from +1 to −1 were calculated, in a supercell of 55 atoms whose images lie 10.6 Å apart. There, at one mean-value k-point, away from Γ, VASP relaxed eight defect structures with PBEsol, and then, with r²SCAN, the best at each charge that the defect held. A relaxation stops, often at its first step in the second functional, once it is predicted to gain under 4 meV more in the first or 8 meV in the second, and that gain is counted. One that runs out of steps may have up to 50 meV left. The size correction (after Kumagai and Oba) uses a static permittivity of 10.6 to 15.3 by axis.", "The remaining notes are on the crystal's structure and ground state.", "The gap in r²SCAN is typically 20 to 30% too narrow, by our tests."], "caution": "Some of these results are doubtful; see the notes after them.", "structure": {"cell": {"a": 6.394, "b": 6.744, "c": 6.793, "alpha": 81.21, "beta": 67.13, "gamma": 72.77}, "sites": [["Na", "2i", 0.1291, 0.4063, 0.2104], ["Ba", "2i", 0.4187, 0.8095, 0.3247], ["U", "1a", 0, 0, 0], ["O", "2i", 0.2353, 0.0845, 0.0445], ["S", "2i", 0.1016, 0.1988, 0.6177], ["S", "2i", 0.319, 0.6576, 0.8196]], "relaxed_in": "r²SCAN", "starting_structure": "a measured one from the Crystallography Open Database"}, "values": {"host_band_gap_eV": 2.56, "stable_charges": [0, -1], "further_charges_may_be_stable": true, "transition_levels": [{"charges": "0/-1", "above_valence_band_eV": 0.64, "below_conduction_band_eV": 1.92, "kind": "hole localised at the defect"}], "formation_energy_with_fermi_level_at_valence_band_top_eV": {"0": 1.35, "-1": 1.98}, "formation_energy_with_fermi_level_in_mid_gap_eV": 0.7, "growth_for_these_energies": {"favours_the_defect": "most", "chemical_potentials_from_elements_at_0_K_eV": {"Na": -2.15}, "in_equilibrium_with": ["solid NaBa₃US₆ (structure by analogy)", "solid BaS₃ from the Materials Project", "solid BaSO₄ from the Materials Project", "solid BaU₄O₁₁ (structure by analogy)"]}, "opposite_growth": {"chemical_potentials_from_elements_at_0_K_eV": {"Na": -1.43}, "in_equilibrium_with": ["solid BaS from the Materials Project", "solid Na₂S from the Materials Project", "solid NaUO₃ from the Materials Project", "solid NaBa₃US₆ (structure by analogy)"], "adds_to_formation_energy_eV": 0.72}, "unpaired_electrons": {"0": 1, "-1": 0}, "capture_of_a_carrier": {"charge_before": 0, "captures": "electron", "zero_phonon_line_eV": 1.92, "relaxation_energy_eV": 0.66, "mean_phonon_energy_meV": 28, "huang_rhys_factor": 23.1, "classical_barrier_to_nonradiative_capture_eV": 0.61, "emission_peak_if_radiative_eV": 1.26, "emission_width_at_300_K_eV": 0.46}}, "ground_state": {"method": "r²SCAN", "program": "our DFT code", "energy_above_hull_meV_per_atom": 0, "magnetic_order": "none"}, "notes_on_the_results": {"notes": ["Aligned by the mean electrostatic potential, HSE06's valence-band top lies 0.34 eV below r²SCAN's, and its conduction-band bottom 0.79 eV above r²SCAN's, whose gap is 1.42 eV with the supercell's settings. These values leave out spin–orbit coupling, which narrows the ground state's gap by 0.07 eV. Unless it is said below, a deep level stays put while those edges move, so its depth changes by that edge's shift.", "At the level (0/−1) the hole is localised on a pair of S that were 3.81 Å apart. Its energy is taken from the orbital that it empties, in the distorted cell with that orbital filled, since r²SCAN would spread it out, and moves with the valence-band top from r²SCAN to HSE06. It isn't known whether the defect can turn positive, since no starting structure put a second hole into the first one's distortion.", "At a charge of −1, its nearest O (at first 2.39 Å away) moves about 0.1 Å outwards, and its 2 nearest S (at first 2.81 to 2.87 Å away) move about 0.05 Å outwards. At a charge of 0 the defect has the localised hole. It is shared by two S, which close from 3.81 to 3.33 Å and hold 35% and 33% of its orbital.", "At a charge of 0 the defect can capture an electron from the conduction-band bottom, which frees 1.92 eV. The atoms then move, by 3.8 amu^½ Å in mass-weighted distance, and give 0.66 eV to phonons, so the emission peaks at 1.26 eV. Of that relaxation, 0.22 eV is the correction for the cell's size, mostly for the ions' polarisation beyond it. The motion and its forces are only those within the cell. By the forces that set off that motion, the phonons' mean energy is 28 meV, and so the Huang–Rhys factor is 23. That makes the band 0.32 eV wide at half its height in the cold, and 0.46 eV at 300 K. The two states' parabolas cross 0.61 eV up, which is the classical barrier to capture without light. Any error in HSE06's gap passes into these energies. Stiff modes rule the phonons' mean energy, so the Huang–Rhys factor is a lower bound. The electron is taken from its band's edge, though by this method it first traps itself in this crystal, by 0.49 eV, which would lower the zero-phonon line by as much. In our tests in GaN, this method's emission peaks were 0.15 to 0.9 eV too low.", "Much of the conduction-band bottom lies on U, whose 5f levels r²SCAN misplaces, so the defect's levels are less sure than usual.", "By this method a hole also traps itself in the perfect crystal, by 0.33 eV, so no more than the rest of its depth binds it to the defect.", "With the Fermi level at the valence-band top, the formation energy is 3.34 eV at a charge of +1. By these runs that charge is never stable, and in a larger cell the defect may not keep it.", "O₂ is taken as no richer than at 1000 K and 1 bar, and all else is at 0 K. With the Fermi level less than 0.57 eV below the conduction-band bottom its energy is below zero, so it would form until it had pushed the Fermi level back.", "HSE06 often makes so wide a gap too narrow, by a few tenths of an eV or, in the widest, by over 2 eV, so levels may lie further from one edge or both than is given, and one just inside the true gap may be missed. The edges' error also passes into the formation energies of charged states, and of those with a shallow or localised carrier."]}, "run_times": {"this_property": ["Our DFT code, r²SCAN single point (11 atoms, 36 k-points): 7 s on 4 vCPUs (AMD EPYC).", "Our DFT code, HSE06 single point with band energies (11 atoms, 75 k-points, bands at 4 k-points): 3.0 min on 32 vCPUs (AMD EPYC).", "Our DFT code, r²SCAN single point with band energies (11 atoms, 80 k-points, bands at 4 k-points): 20 s on 4 vCPUs (AMD EPYC).", "Our DFT code, r²SCAN DFPT Γ-point phonons, permittivity and Born charges with their ground state (11 atoms, 120 k-points, 288-point k-mesh for the field's response in a reduced basis, 8×8×8 k-mesh for the sum of the electric susceptibility): 7.3 min on 16 vCPUs (AMD EPYC).", "pydefect, finite-size charge corrections, 16 runs: 2 to 3 s each on 4 vCPUs, summing to 37 s.", "Its runs, timed or not, include those on the perfect crystal, and any on an element, but not those behind its hull of competing phases."]}}